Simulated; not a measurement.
{"formula": "Rb2CaPu3O12", "space_group": "C2", "property": "refractive index and optical absorption", "method": {"name": "r²SCAN by independent particles, moved to HSE06's gap, without excitons, local fields, phonons or spin–orbit coupling", "program": "dft", "known_error": "We have no test on magnets, and in our tests on 54 other crystals with direct gaps over 1.2 eV, it missed the refractive index measured below the gap by 3% on average."}, "notes": ["Spin–orbit coupling, which is left out, splits a partly filled f shell, and may change the gap and this spectrum markedly.", "The onsets share the error of HSE06's gap. We have no test on such magnets, and in our tests on four magnetic dioxides of actinides HSE06 missed the measured gap by 0.3 eV on average.", "The remaining notes are on the crystal's structure and ground state.", "A partly filled 5f shell has several states in r²SCAN, and a calculation can end in one that is up to 0.1 eV per atom above the lowest, with another gap and another ranking of the magnetic orders. An order of the 5f electrons can distort a crystal far more here than it really does: in our tests it strained a cubic one by 3.5%.", "r²SCAN puts the filled 5f levels of plutonium too high and the empty ones too low, so the real gap may be much wider than r²SCAN's, as it was by 1.5 to 2 eV in our tests of three dioxides.", "With spin–orbit coupling a gap in r²SCAN is usually too narrow, so it needn't be nearer the real one than the gap without.", "r²SCAN can choose the wrong magnetic order, or give one to a crystal that really has none."], "caution": "Some of these results are doubtful; see the notes after them.", "values": {"refractive_index_at_long_wavelengths": 2.07, "electronic_permittivity": 4.3, "refractive_index_at_589_nm": 2.22, "refractive_index_at_589_nm_by_polarisation": {"at 17° from a": 2.05, "along b": 2.26, "at 49° from c": 2.35}, "birefringence_at_long_wavelengths": 0.147, "birefringence_at_589_nm": 0.306, "abbe_number": null, "onset_of_direct_absorption_at_1_per_μm_eV": 2.66, "onset_above_band_gap_eV": 0.01, "onset_of_direct_absorption_at_10_per_μm_eV": 2.7, "direct_absorption_at_589_nm_per_μm": 0, "efficiency_of_an_ideal_solar_cell_0.5_μm_thick_by_direct_absorption_percent": 9.2}, "structure": {"cell": {"a": 12.863, "b": 8.036, "c": 7.528, "beta": 122.09}, "sites": [["Rb", "4c", 0.1124, 0, 0.3711], ["Ca", "2a", 0, 0.5443, 0], ["Pu", "2b", 0, 0.5485, 0.5], ["Pu", "4c", 0.2489, 0.799, 0.9984], ["O", "4c", 0.0827, 0.5506, 0.3634], ["O", "4c", 0.1167, 0.7532, 0.6936], ["O", "4c", 0.1213, 0.3508, 0.7001], ["O", "4c", 0.135, 0.7636, 0.0751], ["O", "4c", 0.1395, 0.3338, 0.082], ["O", "4c", 0.1949, 0.0489, 0.9394]], "relaxed_in": "r²SCAN", "starting_structure": "a calculated one from the Alexandria database"}, "ground_state": {"method": "r²SCAN", "program": "dft", "energy_above_hull_meV_per_atom": 56, "magnetic_order": "antiferromagnetic"}, "notes_on_the_results": {"notes": ["Every transition is moved up by 1.59 eV, which makes the least direct gap 2.66 eV, as in HSE06. That is also its band gap, to within 0.02 eV.", "The transition across r²SCAN's least direct gap is forbidden or nearly so: its Kane energy 2|p|²/m is under 0.01 eV. No transition at that point up to 3.0 eV higher has a mean Kane energy of 1 eV. But absorption is strong just above that gap, so the transition across the least direct gap doesn't describe the edge.", "Some polarisation reaches 1 per μm at 2.66 eV, and at 3.45 eV all of them do, a spread of 0.79 eV. The first polarisation lies at 50° from c and the last at 19° from a, 89° apart. In between, the strongest absorption falls back to 1.6 per μm, at 3.14 eV.", "Up to 10 eV, the mean ε₂, smoothed by 0.1 eV, has peaks of 1.8 at 2.8 eV, 4.2 at 3.9 eV and 3.7 at 6.6 eV.", "The mean index rises by 0.2407 from 656 to 486 nm, for an Abbe number of 5.1, which doesn't count, since the crystal absorbs at or near those wavelengths.", "Sunlight (AM1.5G) offers 4.5 mA/cm² above the band gap of 2.65 eV, of which a film 500 nm thick on a mirror, with no reflection at its front, absorbs 4.3. With only the radiative loss of a perfect absorber with that gap, a film's efficiency would be 9.2%. That is as uncertain as the absorption near the edge.", "The shift exceeds the gap that it corrects, so the strength of the absorption near the edge is uncertain. Where that absorption is strong, the index is uncertain too, even at long wavelengths. In a magnet one shift for all transitions is crude, and those within an ion's own shell, which colour many such crystals, are missing. With Pu, spin–orbit coupling could lower the edge by anything from almost nothing to about 1.2 eV, and no value from this spectrum is corrected for that. If p, d or f levels of Pu form a band edge, spin–orbit coupling mixes them, which can brighten a weak or forbidden transition, though not one that parity forbids, and can shrink the spread between polarisations. r²SCAN misplaces the f levels of Pu, so the transitions from or to them are unreliable.", "The remaining notes are on the crystal's structure and ground state.", "The crystal's relaxation began in space group R-3m with 18 atoms in the primitive cell, and didn't keep that symmetry.", "The ground state's moments on plutonium are the spins alone, without the orbital moments that spin–orbit coupling brings. The real moments on plutonium, and their order, may be quite different, or they may vanish.", "Against the structure on which the magnetic orders were first compared, the lowest one's relaxation strains the crystal by up to 1.1% and shifts atoms by up to 0.36 Å.", "The ground state's band edges weren't searched for again with spin–orbit coupling, so its gap with that may be too wide."]}, "run_times": {"this_property": ["HSE06 single point with band energies, 2 runs (36 atoms, 12 k-points, bands at 8 k-points, spin-polarised): 14 to 28 min each on 32 vCPUs (Intel Xeon).", "PBEsol+U single point, 2 runs (36 atoms, 4 k-points, spin-polarised): 37 to 98 s each on 4 vCPUs (Intel Xeon).", "PBEsol+U search for the lowest filling of the orbitals (36 atoms, 4 k-points, spin-polarised, light settings): 4.7 min on 4 vCPUs (Intel Xeon).", "r²SCAN single point with independent-particle optics, 2 runs (36 atoms, 60 k-points, spin-polarised): 5.9 min (1 k-point for the optics, 131 empty bands) and 44 min (212 empty bands, k·p interpolation between the k-points) on 16 vCPUs (Intel Xeon).", "Together these used 36 vCPU-hours."]}}